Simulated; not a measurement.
{"property": "local vibrational modes of a defect", "host": "germanium", "formula": "Ge", "defect": "N on a site of Ge paired with Sn on a site of Ge", "symbol": "N_Ge–Sn_Ge", "charge": "+1", "space_group_of_the_host": "Fd-3m", "series": ["Local modes of N on a site of Ge paired with another defect, in germanium", "Local modes of N_Ge–Sn_Ge in germanium, by charge", "Local modes of N_Ge–Sn_Ge(+1) across hosts"], "method": "Every value is calculated by DFT, and not measured, in the plane-wave PAW program VASP 6.6.1, and is in the meta-GGA r²SCAN unless it's under another method's name. The cell has 64 sites, on the measured lattice (at 298 K, doi:10.1107/S0021889875010965), with a shifted 2×2×2 k-mesh, a cutoff of 500 eV and the PAW files Ge_d, N_GW_new and Sn_d. Its charge has a uniform background, and its forces no correction for that. Each run began with a rough one in PBEsol, from neutral atoms, whose mismatch in charge can set off a BRMIX warning there. The form and spin that it starts from were the lowest at this charge in HSE06, in a search of many sites, shapes and spins in our DFT code, on an earlier build, in which this charge is stable for some Fermi levels. That leaves out states whose carrier spreads into the host's bands. Such a search misses a lower form in about 4% of cases. r²SCAN relaxed that start, and moved the light atom (N#1) by ±0.02 Å along three axes. The other force constants began as the perfect supercell's in r²SCAN, with guessed springs for new bonds. Those that a local mode needs were then calculated, by further moves along it, until at least 95% of it lay along calculated moves. That analysis is by our own code. To compare methods, r²SCAN, the screened hybrid HSE06 and the GGAs PBEsol and RPBE were each set to relax the defect in a cell of 64 sites with one k-point, and to move it there along the highest of those modes, up to three (only the highest of a degenerate set), allowing for a small change in their shape. All keep that one lattice. Each method's own would change its values. There is no dispersion term, spin–orbit coupling, temperature or zero-point expansion of the lattice.", "lab_check": "For modes of heavier atoms, r²SCAN passed a check against 45 measured lines in semiconductors, with none in an oxide. It found no mode for one. Its harmonic values of the rest were 2.0% off on average and 9% at worst, and its changes between defects in one host were 8% off, with the right sign in 269 of the 270 that were over 3%. HSE06 was about 2% off, and PBEsol and RPBE 3 to 4% too low. Over both H and heavier atoms, 45 isotope shifts were 4.6% off. Most of the measured lines were read in abstracts, reviews and tables, and no mode in a gap of the host's bands was among them.", "known_error": "No larger cell was tried in this host. In silicon, a cell of this size with this k-mesh mostly gave wavenumbers up to 3% lower than one of 216 sites, and another structure for H beside Pt or Ag. Harder PAW files at 950 eV changed 115 defects' modes by 0.5% on average and 7% at most. Moving every atom changed three defects' by at most 0.2%. A mode near a band's edge can count as local in one cell and not in another, and one can be missed if it's weakly localised, above all in a gap, or if it lies mostly on a displaced neighbour. Under 1,000 cm⁻¹ HSE06's values, which come from its forces, are now and then rough. ", "definitions": "A local mode here lies outside the perfect crystal's phonon bands (over 1% above their top, or in a gap and 2.5% clear of them), and has at least 30% of its kinetic energy on the light atoms and their neighbours. The defect's other atoms may have modes of their own, which are given apart, and only where they were calculated and lie over 2% above the bands. The point group is that of the atoms within about 3 Å of the defect, to 0.05 Å. Modes that it makes degenerate are given as one, at their mean, since the cell's shape and its k-points can split them, and can lower the point group too. Wavenumbers are harmonic unless they're called anharmonic, and are for each element's commonest isotope. Whether a mode shows in infrared absorption or Raman scattering isn't calculated. A light atom's force constants and own wavenumbers are with every other atom held, along its three principal axes, and aren't lines of a spectrum. Its quartiles are those of the wavenumbers among which its kinetic energy along that axis is shared once all atoms move. Inside the host's bands these are rough, since they rest mostly on the perfect crystal's force constants, and are no sharp lines. A small v is a vacancy.", "structure_in_r²SCAN": {"shape": "One Sn lies on a 4-fold site of Ge, with 1 N at 2.31 Å and 3 Ge at 2.64 Å. One N lies on a 4-fold site of Ge, with 3 Ge at 2.11 Å and 1 Sn at 2.31 Å. Those two atoms are 2.31 Å apart.", "point_group": "C3v", "atoms_Å": {"N#1": "0.000 0.000 0.000", "Ge#2": "1.181 1.287 1.181", "Ge#3": "1.180 -1.181 -1.288", "Ge#4": "-1.288 -1.181 1.181", "Sn#5": "-1.333 1.332 -1.332"}, "largest_force_left_eV/Å": 0.006}, "electrons_in_r²SCAN": {"net_spin_μB": 0, "least_gap_within_one_spin_at_the_k_point_eV": 0.4, "energies_of_other_net_spins_above_it_unrelaxed_with_64_sites_and_one_k_point_eV": {"2 μB": 0.41}}, "top_of_the_host's_phonon_bands_in_r²SCAN": "297 cm⁻¹, from the force constants of a perfect cell of 216 sites.", "local_modes": [{"r²SCAN_wavenumber_cm⁻¹": 418, "degeneracy": 1, "lies": "41% above the host's phonon bands", "shares_of_its_kinetic_energy": {"N#1": 0.93}, "moves_for_a_longest_of_1": {"N#1": "0.56 -0.62 0.55", "Ge#2": "-0.03 0.03 -0.03", "Ge#3": "-0.03 0.04 -0.03", "Ge#4": "-0.03 0.04 -0.03"}, "changes_of_bonds_with_those_moves": {"N#1–Ge#2": -0.26, "N#1–Ge#3": -0.34, "N#1–Ge#4": -0.33, "N#1–Sn#5": 1.04}, "direction_of_N#1's_move": "3° from a ⟨111⟩ direction", "isotopes_in_r²SCAN": [{"change": "¹⁵N in place of ¹⁴N at N#1", "wavenumber_cm⁻¹": 405, "shift_cm⁻¹": -13.0}], "by_method_with_64_sites_and_one_k_point_cm⁻¹": {"r²SCAN": 424, "HSE06": 440, "PBEsol": 415, "RPBE": 418}, "methods'_range_as_%_of_their_mean": 5.9}, {"r²SCAN_wavenumber_cm⁻¹": 399, "degeneracy": 2, "split_in_this_cell_into_cm⁻¹": [400, 399], "lies": "35% above the host's phonon bands", "shares_of_its_kinetic_energy": {"N#1": 0.91, "Ge#2": 0.02, "Ge#3": 0.02, "Ge#4": 0.02}, "isotopes_in_r²SCAN": [{"change": "¹⁵N in place of ¹⁴N at N#1", "wavenumber_cm⁻¹": 387, "shift_cm⁻¹": -12.2}], "by_method_with_64_sites_and_one_k_point_cm⁻¹": {"r²SCAN": 403, "HSE06": 425, "PBEsol": 390, "RPBE": 398}, "methods'_range_as_%_of_their_mean": 8.7}], "light_atoms_in_r²SCAN": [{"atom": "N#1", "neighbours_Å": {"Ge#2": 2.108, "Ge#3": 2.109, "Ge#4": 2.11, "Sn#5": 2.308}, "principal_axes": [{"axis": "-0.56 0.62 -0.55", "force_constant_eV/Å²": 8.47, "own_wavenumber_cm⁻¹": 406, "quartiles_cm⁻¹": [420, 420, 420]}, {"axis": "0.20 0.74 0.64", "force_constant_eV/Å²": 7.67, "own_wavenumber_cm⁻¹": 386, "quartiles_cm⁻¹": [400, 400, 400]}, {"axis": "0.80 0.25 -0.54", "force_constant_eV/Å²": 7.63, "own_wavenumber_cm⁻¹": 385, "quartiles_cm⁻¹": [400, 400, 400]}]}], "bonds_by_method_with_64_sites_and_one_k_point_Å": {"mean from N#1 to Ge#2, Ge#3 and Ge#4": {"r²SCAN": 2.109, "HSE06": 2.096, "PBEsol": 2.097, "RPBE": 2.107}}, "host_crystal": {"primitive_cell_Å": ["0.0000 2.8289 -2.8289", "-2.8285 -2.8288 0.0000", "0.0000 2.8289 2.8289"], "supercell_matrices": {"64 sites": [[2, 4, 2], [2, 0, 2], [2, 0, -2]]}}, "run_times": ["r²SCAN relaxation, force constants and local modes, in VASP, in the small cell, on a 2×2×2 k-mesh (64 atoms): 3,947 s on 32 vCPUs (AMD EPYC).", "r²SCAN relaxation and displacements, in VASP, in the small cell (64 atoms): 967 s on 16 vCPUs (AMD EPYC).", "HSE06 relaxation and displacements, in VASP, in the small cell (64 atoms): 5,483 s on 32 vCPUs (Intel Xeon).", "PBEsol relaxation and displacements, in VASP, in the small cell (64 atoms): 771 s on 16 vCPUs (Intel Xeon).", "RPBE relaxation and displacements, in VASP, in the small cell (64 atoms): 853 s on 16 vCPUs (AMD EPYC).", "r²SCAN single point at another spin, in VASP, in the small cell (64 atoms): 175 s on 32 vCPUs (AMD EPYC)."]}